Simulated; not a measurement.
{"material": "amorphous As₁₀Ge₆Te₇₆Se₈", "nominal_atomic_percent": {"As": 10.0, "Ge": 6.0, "Se": 8.0, "Te": 76.0}, "how_its_cells_were_made": "A learned potential (a NEP) cooled 6 melts of about 100 atoms (starting temperature 1200 K) at 0.7 K/ps, under 0.3 GPa, and another, PET-MAD, annealed them. VASP, in r²SCAN+rVV10 without spin, then relaxed each glass's atoms and volume at 0 K. The melts were cooled under a load, which was chosen to bring six trial glasses near their measured densities. So fast a quench leaves more disorder than a real glass has, and the composition may really crystallise or unmix.", "cell": "Number 2 of 6. One cell's values scatter about the glass's.", "atoms_in_the_cell": {"As": 10, "Ge": 6, "Se": 8, "Te": 76}, "structure": {"method": "A learned potential's quench, last relaxed in r²SCAN+rVV10 by our DFT code.", "cubic_cell_side_angstrom": 15.113, "positions_angstrom": {"As": [[4.08, 9.35, 0.73], [9.8, 14.5, 4.6], [2.35, 7.63, 1.4], [11.83, 0.39, 5.66], [6.85, 3.92, 5.72], [9.94, 0.88, 2.63], [2.1, 10.55, 13.72], [14.84, 8.59, 9.34], [15.03, 9.39, 14.05], [8.15, 1.22, 14.25]], "Ge": [[13.83, 5.69, 7.59], [3.03, 0.86, 5.89], [6.63, 12.93, 12.94], [5.26, 12.72, 1.36], [1.62, 8.0, 10.85], [0.54, 7.26, 4.64]], "Se": [[8.44, 14.51, 12.64], [6.62, 11.52, 14.9], [1.22, 12.81, 13.96], [0.42, 9.09, 1.31], [13.53, 6.63, 9.78], [2.73, 7.74, 3.81], [0.85, 6.66, 6.95], [13.64, 9.82, 11.03]], "Te": [[5.22, 8.5, 12.7], [11.64, 11.94, 3.38], [14.18, 2.89, 14.92], [7.61, 8.16, 14.04], [8.11, 14.76, 1.26], [11.65, 0.78, 10.44], [6.56, 8.49, 8.95], [7.73, 0.41, 5.85], [4.41, 5.77, 12.76], [1.57, 14.6, 2.66], [0.74, 14.71, 5.49], [11.65, 6.4, 6.19], [10.68, 1.98, 14.48], [12.6, 12.73, 13.56], [7.25, 4.25, 1.38], [9.16, 9.58, 12.24], [1.46, 3.49, 3.2], [1.64, 3.74, 0.46], [8.23, 13.5, 9.4], [12.0, 7.95, 2.28], [10.8, 4.14, 2.99], [1.66, 11.87, 6.83], [3.12, 11.43, 2.12], [13.17, 1.45, 3.55], [2.56, 10.43, 11.11], [14.21, 3.11, 7.98], [4.16, 13.75, 12.9], [9.07, 7.73, 7.84], [9.02, 11.75, 7.24], [4.79, 5.38, 0.86], [5.99, 8.1, 2.11], [0.77, 14.06, 10.57], [7.11, 2.36, 3.6], [13.07, 5.97, 0.55], [7.12, 6.49, 5.09], [13.93, 12.11, 9.74], [12.82, 9.48, 6.59], [8.6, 3.45, 9.29], [14.56, 9.6, 4.45], [5.16, 1.17, 10.71], [10.39, 10.01, 8.98], [14.41, 5.18, 3.61], [12.87, 13.1, 5.58], [14.48, 12.56, 0.59], [6.58, 11.45, 10.84], [12.24, 3.48, 10.03], [7.27, 4.66, 12.9], [14.84, 1.02, 12.89], [3.03, 9.45, 7.53], [9.54, 6.54, 2.32], [0.76, 7.08, 13.13], [12.15, 14.83, 1.68], [3.26, 6.12, 10.02], [8.24, 5.99, 10.62], [4.29, 4.55, 5.11], [5.87, 3.09, 8.88], [9.81, 0.7, 8.26], [3.68, 2.57, 12.62], [5.61, 10.55, 7.15], [10.44, 9.84, 4.94], [10.44, 11.96, 15.03], [5.2, 6.52, 7.22], [3.95, 12.61, 5.45], [2.52, 3.24, 6.82], [10.37, 3.93, 5.71], [3.89, 0.94, 3.37], [4.62, 15.02, 0.2], [4.6, 14.54, 7.37], [11.66, 6.41, 13.32], [6.81, 12.7, 3.6], [7.88, 10.24, 2.86], [10.84, 9.17, 14.55], [10.15, 4.05, 12.64], [1.21, 2.78, 11.38], [14.59, 15.09, 8.37], [11.18, 12.79, 10.42]]}}, "density": {"method": "The volume that VASP's r²SCAN+rVV10 gave after the learned potential's quench.", "known_error": "It was about 4% under the measured density in 32 chalcogenide glasses and films.", "g_per_cm3": 5.54}, "thermal_conductivity": {"method": "Calculated by the harmonic theory of Allen and Feldman, in r²SCAN+rVV10 without spin, by our plane-wave PAW DFT code. That relaxed the cell's atoms again at its volume, to 0.003 eV/Å, and found its force constants by perturbation theory, at 300 eV and Γ. They were interpolated to 4×4×4 wavevectors. The long-ranged forces of the Born charges are left out in this cell, where the filled and empty levels at that k-point, which may be a defect's, lie within 0.5 eV, and the levels there are smeared by 0.05 eV. A mode's diffusivity sums its couplings to the others by the heat flux, and we gave that sum's delta function a Gaussian's standard deviation of 0.27 meV, which is four spacings of the lower half of the modes. The modes have Bose–Einstein statistics, and the structure is frozen at every temperature. Anharmonicity, the long free paths of sound waves, any electrons' heat and a film's interfaces are left out.", "known_error": "It usually reads low, and it failed its check on changes. For about 35 chalcogenide glasses and films at room temperature, it gave a median of about 0.75 of the measured value, and 0.6 to 1.15 for eight in ten. Most bulk selenides read about 0.7, as did Ge₂Sb₂Te₅, the best-measured film, while one laboratory's films and two Te-rich glasses mostly read high. It followed the changes among bulk Ge–Ga–Se glasses, but among like tellurides it did worse than assuming none. Other temperatures are unchecked, and many such glasses soften or crystallise below 600 K.", "cautions": ["Some of these results are doubtful; see the notes after them."], "at_300_k_w_per_m_k": 0.143, "along_x_y_and_z_at_300_k_w_per_m_k": [0.146, 0.153, 0.131], "by_temperature_w_per_m_k": {"100 K": 0.136, "150 K": 0.141, "200 K": 0.142, "250 K": 0.143, "300 K": 0.143, "400 K": 0.144, "500 K": 0.144, "600 K": 0.144}, "notes_on_the_results": {"cautions": ["In this cell, some interpolated modes away from Γ are imaginary, and are left out."]}}, "run_times": ["r²SCAN+rVV10 relaxation, perturbation theory and Allen–Feldman sums in our DFT code (100 atoms): 3,710 s on 16 vCPUs (AMD EPYC)."]}